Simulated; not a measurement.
{"formula": "Sc2ZrN2", "space_group": "R-3m", "property": "band gap", "method": {"name": "HSE06, without phonons or spin–orbit coupling", "program": "dft", "known_error": "In our tests HSE06 left no gap in two magnets that are measured to have one of about 1 eV or more."}, "notes": ["The calculation keeps the crystal's symmetry, so it could miss a gap that needs orbitals or charges to order, or atoms to pair."], "caution": "The crystal's structure or ground state is in some doubt; see the notes after the results.", "values": {"band_gap_eV": 0.0, "sizes_of_the_largest_moments_within_atomic_spheres_μB": {"Sc": 0.11}}, "structure": {"cell": {"a": 3.234, "c": 23.942}, "sites": [["Sc", "6c", 0, 0, 0.2282], ["Zr", "3a", 0, 0, 0], ["N", "6c", 0, 0, 0.3898]], "relaxed_in": "r²SCAN", "starting_structure": "a calculated one from the Alexandria database"}, "ground_state": {"method": "r²SCAN", "program": "dft", "energy_above_hull_meV_per_atom": 65, "band_gap_eV": 0.0, "magnetic_order": "antiferromagnetic"}, "notes_on_the_results": {"notes": ["The remaining notes are on the crystal's structure and ground state.", "Only some starts reach its moments, and DFT often gives such a metal moments that the real one lacks, so this one's may not be real."]}, "run_times": {"this_property": ["HSE06 single point with band energies (5 atoms, 432 k-points, bands at 7 k-points, spin-polarised): 4.8 min on 16 vCPUs (AMD EPYC)."]}}